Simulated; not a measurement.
{"formula": "KLi4Ag3F12", "space_group": "Im-3", "property": "band gap", "method": {"name": "HSE06, without phonons or spin–orbit coupling", "program": "The DFT code, with its own PAW data", "known_error": "We have no test on such magnets, and in our tests on 44 magnetic insulators of 3d metals HSE06 missed the measured gap by 0.7 eV on average."}, "notes": ["The remaining notes are on the crystal's structure and ground state.", "Without a U, r²SCAN can turn an insulating oxide or halide with moments into a metal.", "r²SCAN can give a metal moments that are too large, or that the real one lacks, and can choose the wrong order."], "caution": "The crystal's structure or ground state is in some doubt; see the notes after the results.", "values": {"band_gap_eV": 0.12, "gap_type": null, "least_direct_gap_eV": null, "sizes_of_the_largest_moments_within_atomic_spheres_μB": {"Ag": 0.47}}, "structure": {"cell": {"a": 7.651}, "sites": [["K", "2a", 0, 0, 0], ["Li", "8c", 0.25, 0.25, 0.25], ["Ag", "6b", 0, 0.5, 0.5], ["F", "24g", 0, 0.186, 0.3081]], "relaxed_in": "r²SCAN", "starting_structure": "a calculated one from the Alexandria database"}, "ground_state": {"method": "r²SCAN", "program": "dft", "energy_above_hull_meV_per_atom": 0, "band_gap_eV": 0.0, "magnetic_order": "ferromagnetic", "kind_of_order_is_decided_in_this_method": false}, "notes_on_the_results": {"notes": ["By itself the majority spin has a gap of 0.12 eV, and the minority spin one of 3.31.", "The band edges were sought over the whole zone, but the least direct gap wasn't.", "HSE06's state is the lowest that the DFT code found in a search among other orbitals, spin states and valences, in the ground state's cell and magnetic order.", "It lies 2.1 meV per atom below the state that HSE06 reaches without a search, which has no gap.", "Its electrons have less symmetry than the structure, which wasn't relaxed in that state.", "A distortion would probably widen the gap.", "The search can miss a lower state, and doesn't try orders of the charges or orbitals that need a larger cell.", "The gap is from a k-mesh of 64 points, and changes by under 1% on one of 216.", "The remaining notes are on the crystal's structure and ground state.", "The magnetic order is undecided, since the lowest states are too close to rank with confidence.", "The ground state's Fermi level lies less than 0.1 eV above a gap of about 1.0 eV, with 2 electrons between them for every 20 atoms, and less than 0.1 eV below a gap of about 0.9 eV, with 1 hole between them for every 20 atoms."]}, "run_times": {"this_property": ["HSE06 single point (20 atoms, 4×4×4 k-mesh, spin-polarised): 96 s on 16 vCPUs (Intel Xeon).", "HSE06 search for a lower state of the electrons (20 atoms, 4×4×4 k-mesh, spin-polarised): 21 min on 16 vCPUs (Intel Xeon).", "HSE06 single point with a search for the band edges (20 atoms, 4×4×4 k-mesh, spin-polarised): 95 s on 16 vCPUs (Intel Xeon).", "HSE06 single point with a search for the band edges, on a denser k-mesh (20 atoms, 6×6×6 k-mesh, spin-polarised): 6.5 min on 16 vCPUs (Intel Xeon).", "Together these used 8.2 vCPU-hours."]}}